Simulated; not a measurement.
{"formula": "Pt6Zn5Ge", "space_group": "Immm", "property": "orbital make-up of the electronic states", "method": {"name": "r²SCAN, with Löwdin's projections of the states", "program": "our DFT code", "known_error": "In our tests on 61 crystals, our DFT code and VASP agreed within 0.05 eV on a centre and 1 point on a share nine times in ten, but another choice of orbitals often changes a share by 10 to 60% of itself, and typically moves a centre by 0.1 eV, or by 0.3 for an early metal's d and 0.7 for a metal's p."}, "notes": ["Our DFT code projects the states on free atoms' orbitals, made orthogonal by Löwdin's method, and our own script averages over energy, so counts and shares are approximate.", "A shell's centre is the mean energy of the middle 80% of its filled states, over all its element's atoms, and its marks are the means around their 10% and 90% points. Its count includes its share of the bonds, so a formally empty shell has one too.", "In our tests against measurement (in arXiv:1505.05245 and arXiv:2007.11150), r²SCAN put the d states of Zn and Cd 1.6 to 3.2 eV too high.", "Energies are from the Fermi level, and states are counted down to −12 eV, or −17 for Zn 3d, Ge 4s and Ge 4p. A shell may have gaps between its marks, so its centre is a mean and needn't be a level. Weight in a distant band can pull a mark far out, and the centre too.", "Densities of states are of both spins, and are converged to about 5%, except beside narrow peaks and in dips. Those at the Fermi level are averaged over about 0.1 eV, so beside a steep edge they take in its tail.", "These states are calculated without spin–orbit coupling, which would split Pt 5d."], "caution": "Some of these results are doubtful; see the notes after them.", "values": {"filled_shells": {"Pt 5d": {"electrons_per_atom": 9.3, "centre_eV": -3.64, "lower_mark_eV": -6.4, "upper_mark_eV": -1.8}, "Zn 3d": {"electrons_per_atom": 10.0, "centre_eV": -7.62, "lower_mark_eV": -8.1, "upper_mark_eV": -6.5}, "Ge 4s": {"electrons_per_atom": 1.5, "centre_eV": -10.22, "lower_mark_eV": -11.9, "upper_mark_eV": -3.2}, "Ge 4p": {"electrons_per_atom": 3.1, "centre_eV": -5.37, "lower_mark_eV": -8.5, "upper_mark_eV": -1.1}}, "states_at_the_fermi_level_per_eV_per_atom": 0.26, "mean_states_per_eV_per_atom_in_ranges_from_the_fermi_level": {"−1.5 to 0 eV": 0.32, "−0.3 to 0 eV": 0.28, "0 to 0.3 eV": 0.25, "0 to 1.5 eV": 0.3}, "shares_at_the_fermi_level_percent": {"Pt 5d": 39, "Ge 4p": 9, "Ge 4s": 3, "Zn 3d": 1, "the rest": 47}, "states_at_the_fermi_level_per_eV_per_atom_of_its_element": {"Pt 5d": 0.2, "Zn 3d": 0.008, "Ge 4s": 0.1, "Ge 4p": 0.28}}, "structure": {"cell": {"a": 4.484, "b": 5.679, "c": 13.567}, "sites": [["Pt", "4g", 0, 0.2532, 0], ["Pt", "8l", 0, 0.2478, 0.3406], ["Zn", "2b", 0, 0.5, 0.5], ["Zn", "4i", 0, 0, 0.1703], ["Zn", "4j", 0.5, 0, 0.3237], ["Ge", "2c", 0.5, 0.5, 0]], "relaxed_in": "r²SCAN", "starting_structure": "a calculated one from the Alexandria database"}, "ground_state": {"method": "r²SCAN", "program": "our DFT code", "energy_above_hull_meV_per_atom": 89, "magnetic_order": "none"}, "notes_on_the_results": {"notes": ["Within 1.5 eV of the Fermi level the density of states, per eV and atom and averaged over about 0.1 eV, is highest (0.39) at −0.85 eV. Within 1.5 eV of the Fermi level it is lowest (0.24) at +0.25 eV.", "The rest of the states lies in shells that aren't named, such as most elements' outer s, or in no orbital, as between the atoms. At the Fermi level it is so large that the named shells are a poor description. Most metals' empty p shells aren't projected on, so their neighbours' counts and shares take in part of that weight."]}, "run_times": {"this_property": ["Our DFT code, r²SCAN single point with density of states (12 atoms, 8×8×8 k-mesh, 16×16×16 k-mesh for the density of states): 93 s on 16 vCPUs (Intel Xeon)."]}}